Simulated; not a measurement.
{"formula": "SiC", "space_group": "F-43m", "property": "point defect", "of": {"defect": "B on Si's site"}, "method": {"name": "r²SCAN supercell at one k-point, searched from several starting structures in PBEsol, corrected for its size, and set against HSE06's band edges, with the energies of the states that are stable or nearly so from a larger supercell of 144 atoms", "program": "VASP 6.6.1, with our DFT code for the band edges and the permittivity, and pydefect 0.10.1 for the correction", "known_error": "Twenty-four acceptors' levels were 0.26 eV from measured ones on average, and mostly too deep; formation energies were 0.5 eV off for Schottky and Frenkel pairs, nearly all in halides, and a like calculation of neutral oxygen vacancies was 0.8 eV off; those tests had no larger supercell, with which 21 acceptors' error fell from 0.22 to 0.16 eV."}, "notes": ["Charges from +1 to −1 were calculated, in a supercell of 72 atoms whose images lie 9.7 Å apart. There, at one mean-value k-point, away from Γ, VASP relaxed six defect structures with PBEsol, and then, with r²SCAN, the best at each charge that the defect held. A relaxation stops, often at its first step in the second functional, once it is predicted to gain under 4 meV more in the first or 8 meV in the second, and that gain is counted. One that runs out of steps may have up to 50 meV left. The size correction (after Kumagai and Oba) uses a static permittivity of 9.8.", "Only the nearest neighbours are listed, so longer bonds may be left out.", "The remaining notes are on the crystal's structure and ground state.", "The gap in r²SCAN is typically 20 to 30% too narrow, by our tests."], "caution": "The crystal's structure or ground state is in some doubt; see the notes after the results.", "values": {"host_band_gap_eV": 2.23, "stable_charges": [0, -1], "transition_levels": [{"charges": "0/-1", "above_valence_band_eV": 0.18, "below_conduction_band_eV": 2.05, "kind": "shallow acceptor"}], "formation_energy_with_fermi_level_at_valence_band_top_eV": {"0": 2.85, "-1": 3.03}, "formation_energy_with_fermi_level_in_mid_gap_eV": 1.92, "growth_for_these_energies": {"favours_the_defect": "most", "chemical_potentials_from_elements_at_0_K_eV": {"B": -0.16, "Si": -0.6}, "in_equilibrium_with": ["elemental C", "solid B₄C from the Materials Project"]}}, "measured": ["Measured on SiC (3C, F-43m): defect level above the valence band 730 meV (for B, acceptor, approximate).", "Measured on SiC (3C, F-43m): defect level above the valence band 0.735 eV (for B, 300 K, acceptor).", "Measured on SiC (3C, F-43m): defect level above the valence band 350 meV (for B, shallow acceptor, Si site).", "Measured on SiC (3C, F-43m): defect level above the valence band 735 meV, or 0.735 eV (for B, acceptor, cubic site, photoluminescence)."], "structure": {"cell": {"a": 4.356}, "sites": [["Si", "4a", 0, 0, 0], ["C", "4c", 0.25, 0.25, 0.25]], "relaxed_in": "r²SCAN", "starting_structure": "a measured one from the Crystallography Open Database"}, "ground_state": {"method": "r²SCAN", "program": "our DFT code", "energy_above_hull_meV_per_atom": 0, "magnetic_order": "none"}, "notes_on_the_results": {"notes": ["Aligned by the mean electrostatic potential, HSE06's valence-band top lies 0.50 eV below r²SCAN's, and its conduction-band bottom 0.01 eV above r²SCAN's, whose gap is 1.72 eV with the supercell's settings. Unless it is said below, a deep level stays put while those edges move, so its depth changes by that edge's shift.", "With r²SCAN, VASP also relaxed the states that are stable or nearly so in a larger supercell, of 144 atoms whose images lie 12.7 Å apart, and corrected them likewise. That changed their energies by −0.01 eV at −1. The results include those changes, while the structures and any other state's energy are the first cell's. Counting from the valence-band top, the first cell alone gave (0/−1) shallow, about 0.18 eV from the valence-band top by a hydrogen-like model.", "The level (0/−1) is shallow: no deeper state of its hole was found by a search that began in PBEsol, and a hydrogen-like model with a calculated band mass of 1.3 free-electron masses binds it by roughly 0.18 eV.", "At a charge of −1, it has 4 C at 1.76 Å, where Si had 4 C at 1.89 Å.", "The remaining notes are on the crystal's structure and ground state.", "One structure of this formula that might lie lower, SiC (space group R3m, with 98 atoms in its primitive cell), went uncalculated, so the energy above the hull may be too low."]}, "run_times": {"this_property": ["Our DFT code, r²SCAN single point (2 atoms, 432 k-points): 3 s on 4 vCPUs (AMD EPYC).", "Our DFT code, HSE06 single point with band energies (2 atoms, 432 k-points, bands at 1 k-point): 4 s on 16 vCPUs (AMD EPYC).", "Our DFT code, r²SCAN single point with band energies (2 atoms, 10×10×10 k-mesh, bands at 4 k-points): 3 s on 4 vCPUs (AMD EPYC).", "Our DFT code, r²SCAN DFPT Γ-point phonons, permittivity and Born charges with their ground state (2 atoms, 432 k-points, 432-point k-mesh for the density and further k-points of its own for the field's response): 5 s on 4 vCPUs (AMD EPYC).", "pydefect, finite-size charge corrections, 6 runs: 2 to 4 s each on 4 vCPUs, summing to 15 s.", "Its runs, timed or not, include those on the perfect crystal, and any on an element, but not those behind its hull of competing phases."]}}